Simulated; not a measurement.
{"formula": "CsI", "space_group": "Pm-3m", "property": "the optical frequencies, with the atoms that move in each", "method": {"name": "lattice dynamics at Γ, starting from the crystal as relaxed in AM05", "program": "VASP 6.6.1", "run_in": "AM05", "as_run": ["VASP calculated the vibrations at Γ from displacements in AM05, for the relaxed crystal."], "in_general": "The harmonic frequencies at the zone centre of the primitive cell are calculated in the ground state's own method and magnetic order, for a metal or an insulator. They leave out the longitudinal shift, anharmonicity and the rest of the zone, so they can't show that a crystal is stable. Against 15 or more crystals' measurements, r²SCAN's and HSE06's highest frequency was typically 2 or 3% off, more if soft. Our DFT code gives the force constants, or VASP the forces on displaced atoms, from which our own scripts take them. The scripts impose the crystal's symmetry and the acoustic sum rule, and find the modes."}, "notes": ["VASP calculated the vibrations at Γ from displacements in AM05, for the relaxed crystal."], "structure": {"cell": {"a": 4.618}, "sites": [["Cs", "1a", 0, 0, 0], ["I", "1b", 0.5, 0.5, 0.5]], "relaxed_in": "AM05", "starting_structure": "a measured one from the Crystallography Open Database"}, "values": {"lowest_optical_vibration_at_Γ_in_cm⁻¹": 46, "highest_vibration_at_Γ_without_the_longitudinal_shift_in_cm⁻¹": 46}, "notes_on_the_results": {"notes": ["Optical vibrations at Γ in cm⁻¹: 46 (×3). Its kinetic energy is 51% I and 49% Cs. In a polar crystal these are the transverse frequencies.", "Each element's frequency in cm⁻¹, if one of its atoms moved in every primitive cell, all in step, with the other atoms held, as a root mean square over sites and directions: Cs 32 and I 33. The root mean square of all the frequencies at Γ, with the three acoustic ones as zero, is 33 cm⁻¹."]}, "run_times": {"this_calculation": ["VASP, AM05 forces in one displaced cell for Γ phonons, 2 runs (2 atoms, 5×5×5 k-mesh): 28 to 31 s each on 16 vCPUs (AMD EPYC)."]}}